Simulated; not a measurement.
{"formula": "TmOI", "space_group": "P4/nmm", "property": "point defect", "of": {"defect": "O on I's site"}, "method": {"name": "DD-RSH-CAM supercell at one k-point, with the atoms held where r²SCAN+rVV10 left them after a search in PBEsol, and corrected for its size", "program": "VASP 6.6.1, with our DFT code for the band gap and the permittivities, and pydefect 0.10.1 for the correction"}, "notes": ["Charges from +1 to −1 were calculated, in a supercell of 48 atoms whose images lie 10.9 Å apart. There, at one mean-value k-point, away from Γ, VASP relaxed ten defect structures with PBEsol, and then, with r²SCAN+rVV10, the best at each charge that the defect held. A relaxation stops, often at its first step in the second functional, once it is predicted to gain under 4 meV more in the first or 8 meV in the second, and that gain is counted. One that runs out of steps may have up to 50 meV left. The size correction (after Kumagai and Oba) uses a static permittivity of 5.8 to 15.6 by axis.", "VASP then ran DD-RSH-CAM on three of the defect's structures and on the perfect cell, with the atoms held. Those are the states that were stable in r²SCAN or might become so, and the hybrid hasn't tested any other charge. The valence-band top is the perfect cell's highest level, moved by r²SCAN's step from its k-point to the true top, and the gap of 5.0 eV is DD-RSH-CAM's by our DFT code. These values leave out spin–orbit coupling, which narrows the ground state's gap by 0.22 eV. The 4f electrons of Tm are held in the core, so any band edge, level or trapping that they would bring is left out. DD-RSH-CAM's share of exact exchange falls from 100% at short range to 22% at long range, which is the inverse of the crystal's electronic permittivity, and is half way between at 0.4 Å.", "In our tests on nine oxides of Zn, Cd or main-group metals, DD-RSH-CAM's gap was always wider than the measured one, by 0.7 eV on average. So this gap may be too wide, and levels may lie nearer one edge or both than is given.", "The remaining notes are on the crystal's structure and ground state.", "Tm is calculated as trivalent, with its 4f electrons held in the core, so their moment and levels are left out. Its PAW file is pslibrary's, regenerated with an added f projector that was set by agreement with VASP.", "Tm's empty 4f level may really lie below the conduction band, and narrow the gap.", "The gap in r²SCAN+rVV10 is usually too narrow, unless a real 4f level lies inside it.", "With spin–orbit coupling a gap in r²SCAN+rVV10 is usually too narrow, so it needn't be nearer the real one than the gap without.", "The ground state's values with spin–orbit coupling are our DFT code's without it, plus the changes that VASP finds in r²SCAN, since our DFT code can't add it with our PAW files that hold 4f electrons in the core."], "caution": "Some of these results are doubtful; see the notes after them.", "structure": {"origin_choice": 2, "cell": {"a": 3.85, "c": 9.156}, "sites": [["Tm", "2c", 0.25, 0.25, 0.1155], ["O", "2a", 0.75, 0.25, 0], ["I", "2c", 0.25, 0.25, 0.6786]], "relaxed_in": "r²SCAN+rVV10", "starting_structure": "a measured one from the Crystallography Open Database"}, "values": {"host_band_gap_eV": 4.98, "stable_charges": [1, -1], "transition_levels": [{"charges": "+1/-1", "above_valence_band_eV": 1.71, "below_conduction_band_eV": 3.27}]}, "ground_state": {"method": "r²SCAN+rVV10", "program": "our DFT code", "energy_above_hull_meV_per_atom": 0, "magnetic_order_without_4f_moments": "none"}, "notes_on_the_results": {"notes": ["As the Fermi level rises through the gap, the defect's charge goes from +1 to −1. (+1/−1) lies 1.71 eV above the valence-band top and 3.27 eV below the conduction-band bottom. It takes more than one electron at once (negative U), and there the charge 0 lies 0.10 eV higher.", "Counting from the valence-band top, the study from r²SCAN+rVV10's energies, in HSE06's gap of 4.3 eV, has (+1/−1) at 1.11 eV. That puts (+1/−1) 3.16 eV below HSE06's conduction-band bottom.", "At a charge of −1, it has 5 Tm at 2.17 to 3.13 Å, 4 O at 2.50 to 2.99 Å and 3 I at 3.57 to 3.89 Å, where I had 5 Tm at 3.31 to 4.00 Å, 4 O at 3.52 Å and 4 I at 3.85 Å (of which 1 I is now 4.21 Å away), and lies 1.4 Å off the site. At a charge of +1, it has 1 I at 1.97 Å, 2 Tm at 2.33 Å and 1 O at 2.62 Å, where I had 5 Tm at 3.31 to 4.00 Å, 4 O at 3.52 Å and 4 I at 3.85 Å (of which 3 Tm are now 4.27 to 4.97 Å away, 3 O are now 3.86 to 4.93 Å away and 3 I are now 4.32 to 5.96 Å away), and lies 2.4 Å off the site.", "At a charge of +1, DD-RSH-CAM leaves a force of 0.8 eV/Å, net of any in the perfect cell, on an atom, so that state might gain up to some tenths of an eV by relaxing.", "At a charge of +1 it has moved so far that it is really an interstitial beside a vacancy. Only the nearest neighbours are listed, so longer bonds may be left out.", "The remaining notes are on the crystal's structure and ground state.", "Learned potentials relaxed some other structures of this formula and put them higher, and DFT didn't calculate them, so one may still be lower.", "The ground state's band edges weren't searched for again with spin–orbit coupling, so its gap with that may be too wide."], "on_the_method": {"known_error": "This sort of defect wasn't checked systematically, but donors' levels deeper than 0.1 eV were 0.4 eV from measured ones on average, and anion vacancies' 0.2 eV."}}, "run_times": {"this_property": ["Our DFT code, r²SCAN DFPT permittivity and Born charges with their ground state (6 atoms, 72 k-points, 480-point k-mesh for the field's response in a reduced basis, 1,536-point k-mesh for the sum of the electric susceptibility): 4.3 min on 4 vCPUs (AMD EPYC).", "Our DFT code, RPA@r²SCAN dielectric matrix at one q-point with its ground state (6 atoms, 4 k-points, 1,218 empty bands, 150 eV screening cutoff): 18 s on 16 vCPUs (Intel Xeon).", "Our DFT code, DD-RSH-CAM single point (6 atoms, 36 k-points): 13 s on 16 vCPUs (Intel Xeon).", "Our DFT code, DD-RSH-CAM's screened stand-in single point with band energies (6 atoms, 36 k-points, bands at 1 k-point): 17 s on 16 vCPUs (Intel Xeon).", "Our DFT code, r²SCAN single point, 2 runs (6 atoms): 8 s (294 k-points) and 10 s (72 k-points) on 4 vCPUs (Intel Xeon).", "Our DFT code, r²SCAN single point with band energies, 3 runs (6 atoms): from 6 s (72 k-points, bands at 13 k-points) to 8 s (72 k-points, bands at 65 k-points) on 4 vCPUs (Intel Xeon), summing to 20 s.", "Our DFT code, HSE06 single point with band energies (6 atoms, 36 k-points, bands at 1 k-point): 10 s on 16 vCPUs (AMD EPYC).", "Our DFT code, r²SCAN DFPT Γ-point phonons, permittivity and Born charges with their ground state (6 atoms, 72 k-points, 480-point k-mesh for the field's response in a reduced basis, 1,536-point k-mesh for the sum of the electric susceptibility): 11 min on 4 vCPUs (Intel Xeon).", "pydefect, finite-size charge corrections, 11 runs: 1 to 2 s each on 4 vCPUs, summing to 21 s.", "Its runs, timed or not, include those on the perfect crystal, and the semilocal search for the defect's structures."]}}